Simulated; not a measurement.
{"step": "HfH(NH)Cl* → HfHCl* + NH*", "face": "HfN(100)", "about": "Part of a network of reactions for the thermal atomic layer deposition of HfN on itself. The slab was cut from the crystal at rev-vdW-DF2's lattice (a = 4.529 Å), and is 6.9 Å thick, with its lowest 50% of atoms held and Hf and N outermost. In rev-vdW-DF2 it had the lowest surface energy of 6 endings with the film's own formula, of 6 low-index faces that aren't polar, each in its smallest cell. In rev-vdW-DF2's tests of this slab with Cl, CO and an adatom, a finer k-mesh than the energies' moved an energy of adsorption by up to 0.02 eV (1.1%), a wider cell (where the site was the same) by 0.01 eV (0.6%), and more held layers by 0.07 eV (3.0%), where the percentages are of those energies' mean size. Its low work function can bring the program's warning of density in the vacuum, but 7.5 Å more vacuum moved the energies of NH₃, NH₂ and Br by at most 0.001 eV (0.1% of their binding). Vibrations are taken on a rigid slab, so by the reduced mass the stretch of a bond to one of its N, other than H's, can be a quarter or more too low.", "method": "Plane-wave PAW DFT in our DFT code. rev-vdW-DF2 made the structures and vibrations, from starts that learned potentials proposed, and r²SCAN+rVV10, optB88-vdW and RPBE are single points on those structures. optB88-vdW is close kin to rev-vdW-DF2, so their agreement shows little, and RPBE has no dispersion, so it binds large fragments too weakly. A star marks what is adsorbed. Each fragment is alone in its cell on a clean face, where a film that grows is crowded and rough. Energies are electronic, with no zero-point energy unless they say so. The slab is Hf40N40, with its lowest 40 atoms held, in a cell of 1.03 nm² by 25 Å, with a dipole correction. Its k-mesh is 2×2 shifted for structures and 3×3 for energies, which are extrapolated from a Gaussian smearing of 0.2 eV. Each energy had a search for lower electronic states. rev-vdW-DF2's also tested for a magnet, and the other methods have spin only where it found one. Wavenumbers are with the slab held still, so by the reduced mass the stretch of a bond to one of its atoms is too low, by up to about half where that atom is much the lighter. Reactants and products are each at their lowest found, and apart, from runs that aren't among those timed here. Atoms count as bonded within 1.22 times the sum of their covalent radii plus 0.1 Å, and hollows of different stacking aren't told apart.", "search": "The learned potential PET-MAD began 18 scans and 40 guesses with the bonds half made, and refined the lowest, which it also tried at 24 other places. Another learned potential climbed from 32 copies of the lowest tops. DFT tried 2 of the lowest paths, and a lower one may exist. Moves between sites and conformers are taken to be faster than the step. One calculator jumped between all these structures, which is the likely cause of any warning on its trajectory's energy.", "known_errors": ["Against 15 barriers of small molecules on Ru, Rh, Ir and NiAl, derived from measurements (three are those of functionals that match molecular beams, one of them RPBE), the mean absolute error was 0.41 eV (46% of the mean size) in rev-vdW-DF2, 0.50 (55%) in r²SCAN+rVV10, 0.35 (39%) in optB88-vdW and 0.16 (18%) in RPBE. On average rev-vdW-DF2 put the 7 from the gas 0.56 eV (77%) too low, the 5 splittings on the surface 0.29 eV (31%) too low and the 3 recombinations 0.28 eV (22%) too high. In rev-vdW-DF2, 29 differences between them of over 0.2 eV (0.87 on average) were 58% off, and 86% had the right sign. So rev-vdW-DF2 missed our pass mark (0.2 eV and 25%, with differences under 50% off and 85% right in sign). RPBE met it. Trends between faces are barely tested. No measured case had a halogen, a precursor or a large ligand, or was on Mo or a silicide.", "In all 26 whole reactions that were checked against tabulated enthalpies (of metal halides, carbonyls and RuO₄), all four methods put the way from the gaseous precursor to the film too far uphill, by a mean 1.6 to 1.9 eV a molecule (47% to 57% of the mean size). Their spread doesn't show this error, and how it's shared among the steps is unknown.", "A random 162 steps were searched again on PET-MAD alone, about three times as hard and from another seed. In rev-vdW-DF2 its top was over 0.1 eV lower (about 14% of a typical barrier) in 24, and that much higher in 11. Only 10 of the lower ones were converged saddles that lead to the products, and those were at most 0.5 eV lower.", "As a test of the program alone, VASP made r²SCAN+rVV10 single points on the same structures for 1099 steps of smaller fragments without spin. Its barriers differed from our DFT code's by a mean 0.004 eV (0.6% of their mean size), and by at most 0.03."], "outcome": "The top is a saddle that was converged on DFT's forces, with a negative curvature along its mode. DFT relaxations from its two sides gave the structures before and after it. Those could stop at 0.05 eV/Å, so either may be a shelf and no true minimum.", "top_above_the_reactants_eV": {"rev-vdW-DF2": 2.38, "r²SCAN+rVV10": 2.44, "optB88-vdW": 2.31, "RPBE": 2.36, "range": "0.13 eV, 5% of their mean size (0.13 eV without RPBE)"}, "reaction_energy_eV": {"rev-vdW-DF2": 1.87, "r²SCAN+rVV10": 1.84, "optB88-vdW": 1.76, "RPBE": 1.65, "range": "0.22 eV, 12% of their mean size (0.11 eV without RPBE)", "signs": "agree"}, "rates": {"about": "By transition-state theory, at kT/h over the highest in free energy of the top and the two sides, with no tunnelling, diffusion or count of equivalent paths. Where two fragments meet, a constant is per site, and is to be multiplied by both coverages. The adsorbate's atoms vibrate harmonically on a rigid slab, with imaginary modes and those under 50 cm⁻¹ raised to that, which understates the entropy of what is loosely bound.", "°C": [200, 300, 400], "forward": {"rev-vdW-DF2_zero_point_change_to_the_top_eV": -0.03, "rev-vdW-DF2_prefactor_over_the_top_at_300_°C_per_s": "1.0e+13", "log10_rate_constant_per_s": {"rev-vdW-DF2": [-12.0, -7.6, -4.5], "r²SCAN+rVV10": [-12.7, -8.2, -5.0], "optB88-vdW": [-11.3, -7.0, -4.0], "RPBE": [-11.8, -7.4, -4.4], "range": [1.4, 1.2, 1.0], "range_without_RPBE": [1.4, 1.2, 1.0]}}, "backward": {"rev-vdW-DF2_zero_point_change_to_the_top_eV": -0.02, "rev-vdW-DF2_prefactor_over_the_top_at_300_°C_per_s": "3.6e+12", "log10_rate_constant_per_s": {"rev-vdW-DF2": [7.4, 8.3, 8.9], "r²SCAN+rVV10": [6.4, 7.4, 8.2], "optB88-vdW": [6.9, 7.9, 8.6], "RPBE": [5.2, 6.5, 7.4], "range": [2.2, 1.8, 1.5], "range_without_RPBE": [1.0, 0.9, 0.7]}}}, "in_rev-vdW-DF2": {"apart": {"HfH(NH)Cl*": "Hf to 4 Hf and 1 N; Cl to 1 Hf; H to 1 Hf; N to 1 Hf", "HfHCl*": "Hf to 4 Hf and 1 N; Cl to 1 Hf; H to 1 Hf", "NH*": "N to 1 Hf"}, "along_the_path": {"before": {"eV_against_the_top_on_the_structures_mesh": -2.1, "parting_Hf1–N4_Å": 1.97, "bonded": "Hf to 4 Hf and 1 N; Cl to 1 Hf; H to 1 Hf; N to 1 Hf"}, "top": {"eV_against_the_top_on_the_structures_mesh": 0.0, "parting_Hf1–N4_Å": 3.12, "bonded": "Hf to 4 Hf and 1 N; Cl to 1 Hf; H to 1 Hf; N to 2 Hf"}, "after": {"eV_against_the_top_on_the_structures_mesh": -0.3, "parting_Hf1–N4_Å": 3.8, "bonded": "Hf to 4 Hf and 1 N; Cl to 1 Hf; H to 1 Hf; N to 2 Hf"}}, "at_the_top": {"bonds_to_the_slab_Å": {"Hf1–N(s)": [2.08], "Hf1–Hf(s)": [3.05, 3.09, 3.1, 3.11], "Cl2–Hf(s)": [2.69], "H3–Hf(s)": [2.03], "N4–Hf(s)": [2.02, 2.61]}, "own_bonds_Å": {"Hf1–Cl2": 2.48, "Hf1–H3": 1.97, "N4–H5": 1.03}, "bader_charge_e": -1.21, "bader_charges_e": {"Hf1": 1.22, "Cl2": -0.74, "H3": -0.62, "N4": -1.37, "H5": 0.3}, "work_function_eV": {"clean": 2.87, "with_it": 3.41}, "d_band_centre_of_the_bonded_atoms_when_clean_eV": 1.44, "largest_move_of_a_slab_atom_Å": 0.27, "wavenumbers_cm-1": "228i 56 75 80 145 159 234 275 392 554 576 684 1099 1350 3343", "structure_Å": "Hf1 0.00 0.00 2.05; Cl2 1.13 2.11 2.69; H3 -0.88 -1.77 1.95; N4 -3.05 0.56 1.81; H5 -3.34 1.16 2.60; Hf(s) 1.03 2.08 0.00; Hf(s) 2.12 -0.99 0.02; Hf(s) -2.09 1.08 0.12; Hf(s) -1.00 -2.06 -0.05; N(s) -0.03 0.02 -0.02; Hf(s) -4.92 0.05 0.06"}}, "run_times": ["a search for a fragment's poses with the learned potential PET-MAD (85 atoms): 454 s on 16 vCPUs (Intel Xeon).", "a search for a step's saddles with the learned potential PET-MAD (85 atoms): 900 s on 16 vCPUs (AMD EPYC).", "rev-vdW-DF2 search for a saddle and its ends in our DFT code, with the learned potential PET-MAD choosing the steps (85 atoms): 2,722 s on 16 vCPUs (Intel Xeon).", "rev-vdW-DF2 relaxation of a slab in our DFT code (80 atoms): 41 s on 16 vCPUs (AMD EPYC).", "rev-vdW-DF2 single point on a slab in our DFT code, with a search for lower electronic states, 3 runs (80 to 85 atoms): 50 to 938 s each on 16 vCPUs (AMD EPYC, Intel Xeon).", "r²SCAN+rVV10 single point on a slab in our DFT code, with a search for lower electronic states, 2 runs (80 to 85 atoms): 185 to 221 s each on 16 vCPUs (AMD EPYC).", "optB88-vdW single point on a slab in our DFT code, with a search for lower electronic states, 2 runs (80 to 85 atoms): 68 to 108 s each on 16 vCPUs (AMD EPYC, Intel Xeon).", "RPBE single point on a slab in our DFT code, with a search for lower electronic states, 2 runs (80 to 85 atoms): 58 to 60 s each on 16 vCPUs (AMD EPYC).", "searches for saddles and their ends with a learned potential, and not DFT (85 atoms): 24 s on one shared H100.", "rev-vdW-DF2 force constants of an adsorbate by finite differences in our DFT code (85 atoms): 969 s on 16 vCPUs (Intel Xeon)."]}